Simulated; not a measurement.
{"formula": "SrIr4In6", "space_group": "I-42m", "property": "optical response and colour of a metal", "method": {"name": "r²SCAN", "program": "dft", "known_error": "In our tests on 21 metals, its reflectance near 633 nm missed the measured one by 4 percentage points in the median, but by 19 to 28 in copper, TiN and AuAl₂, and in an earlier test by 38 in VN."}, "notes": ["The spectrum is that of independent particles, without local fields or spin–orbit coupling. The free electrons' damping isn't calculated, but taken as 0.1 eV. The transitions between bands are smeared by 0.1 eV, and their lifetimes, which would smooth peaks and dips, are left out.", "A reflectance is a flat surface's at normal incidence, and the colour is that of its mirror reflection in daylight. They and ε are means over polarisations. The film is free-standing and has that mean ε, and the sunlight is AM1.5G. The sphere is far smaller than the wavelength, and a value for a range is a mean over photon energy.", "The lowest plasmon is taken as the first energy at which ε₁ rises through zero with an ε₂ under 2, or under 5 if that zero is sharp. The strongest peak of energy loss can lie far higher. Over 8 eV ε₁ often grazes zero, so the plasmon can be many eV wide, and another zero could have counted. Its energy hasn't been tested against measurement."], "structure": {"cell": {"a": 6.981, "c": 9.975}, "sites": [["Sr", "2a", 0, 0, 0], ["Ir", "8i", 0.1647, 0.1647, 0.4223], ["In", "4c", 0, 0.5, 0], ["In", "8i", 0.1842, 0.1842, 0.7082]], "relaxed_in": "r²SCAN", "starting_structure": "a calculated one from the Alexandria database"}, "values": {"unscreened_plasma_energy_of_free_electrons_eV": 2.41, "least_unscreened_plasma_energy_over_polarisations_eV": 2.33, "polarisation_of_plasmon_and_onset": "none, as they are those of the mean ε", "lowest_plasmon_eV": 12.05, "interband_onset_eV": null, "reflectance_percent": {"450 nm": 38, "550 nm": 41, "633 nm": 44, "650 nm": 45}, "permittivity_at_633_nm": {"ε1": 1.3, "ε2": 12}, "interband_ε2": {"0.5 eV": 70, "0.75 eV": 44, "1 eV": 24, "1.25 eV": 23, "1.5 eV": 18, "2 eV": 12, "3 eV": 10, "5 eV": 8.7}, "colour_CIELAB": {"L*": 71, "a*": 0, "b*": 4, "C*": 4}, "sunlight_absorbed_by_an_opaque_piece_percent": 49, "daylight_through_a_10_nm_film_percent": 36, "width_of_hyperbolic_range_eV": 0.0, "absorption_of_a_small_sphere_in_water_um2_per_um3": {"400 to 700 nm": 18, "700 to 1350 nm": 7.4}, "mean_interband_ε2_from_800_to_2500_nm": 33}, "ground_state": {"method": "r²SCAN", "program": "dft", "energy_above_hull_meV_per_atom": 32, "magnetic_order": "none"}, "notes_on_the_results": {"notes": ["The free electrons' plasma energy is 2.41 eV (2.3 across c and 2.6 along c). The mean ε₁ first rises through zero at 1.85 eV, but with an ε₂ of 13 that is too damped to count as a plasmon. The lowest zero that is sharp, or has little loss, is the plasmon at 12.05 eV.", "The mean ε₂ of the transitions between bands is already over 1 at 0.3 eV, the lowest energy that is looked at, so no onset is given. A clear window, in which it stays under 1 just above the plasmon, is looked for only where the plasmon lies under 5 eV.", "At 633 nm, depending on the polarisation, it reflects 45% across c and 41% along c, a contrast of 4 points.", "The absorption of a small sphere of it in water has no strong, clear peak between 0.5 and 5 eV, but rises to 53 μm² per μm³ by 5 eV. The sphere's plasmon needs ε₁ near −3.5 and a small ε₂.", "From 4.69 eV to 5.08 eV, ε₁ is negative for one polarisation and positive for another, and that is the widest of several such stretches. But to count as hyperbolic it has to be larger in size than ε₂ in both, and no such range is 0.05 eV wide. Within that stretch it comes nearest at 4.73 eV, where ε is 0.32 + 9.1i across c and −0.33 + 9.7i along c."]}, "run_times": {"this_property": ["r²SCAN single point with independent-particle optics (11 atoms, 245 k-points, 173 bands, k·p interpolation between the k-points): 2.4 min on 4 vCPUs (AMD EPYC)."]}}